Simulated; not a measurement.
{"formula": "Pb4Zr3TiO12", "space_group": "P1", "property": "orbital make-up of the electronic states", "method": {"name": "r²SCAN, with Löwdin's projections of the states", "program": "our DFT code", "known_error": "In our tests on 61 crystals, our DFT code and VASP agreed within 0.05 eV on a centre and 1 point on a share nine times in ten, but another choice of orbitals often changes a share by 10 to 60% of itself, and typically moves a centre by 0.1 eV, or by 0.3 for an early metal's d and 0.7 for a metal's p."}, "notes": ["Our DFT code projects the states on free atoms' orbitals, made orthogonal by Löwdin's method, and our own script averages over energy, so counts and shares are approximate.", "A shell's centre is the mean energy of the middle 80% of its filled states, over all its element's atoms, and its marks are the means around their 10% and 90% points. Its count includes its share of the bonds, so a formally empty shell has one too.", "What a shell has below the lowest energy that is counted, as in the 2s bands of N, O and F, is left out, so its count can be short.", "Energies are from the valence-band top, and states are counted down to −12 eV, or −17 for Pb 6s. A shell may have gaps between its marks, so its centre is a mean and needn't be a level. Weight in a distant band can pull a mark far out, and the centre too.", "The shares of the highest filled and the lowest empty state are means over any states that are degenerate with them. Those within 0.3 eV can differ, since a flatter band nearby can outweigh that state.", "The rest of the states lies in shells that aren't named, such as most elements' outer s, or in no orbital, as between the atoms. Most metals' empty p shells aren't projected on, so their neighbours' counts and shares take in part of that weight.", "These states are calculated without spin–orbit coupling, which would split Pb 6p.", "The remaining notes are on the crystal's structure and ground state.", "In a wide-gap oxide of Ti, V, Nb, Ta, Mo or W, the gap in r²SCAN is typically 0 to 15% below the measured edge of absorption, by our tests.", "With spin–orbit coupling a gap in r²SCAN is usually too narrow, so it needn't be nearer the real one than the gap without."], "values": {"filled_shells": {"Pb 6s": {"electrons_per_atom": 1.8, "centre_eV": -5.52, "lower_mark_eV": -7.2, "upper_mark_eV": -0.7}, "Pb 6p": {"electrons_per_atom": 0.9, "centre_eV": -2.98, "lower_mark_eV": -4.3, "upper_mark_eV": -1.1}, "Zr 4d": {"electrons_per_atom": 1.8, "centre_eV": -3.35, "lower_mark_eV": -5.5, "upper_mark_eV": -1.5}, "Ti 3d": {"electrons_per_atom": 1.9, "centre_eV": -3.18, "lower_mark_eV": -4.7, "upper_mark_eV": -1.5}, "O 2p": {"electrons_per_atom": 4.9, "centre_eV": -2.29, "lower_mark_eV": -4.3, "upper_mark_eV": -0.8}}, "shares_within_0.3_eV_of_the_valence_band_top_percent": {"O 2p": 72, "Pb 6s": 21, "Pb 6p": 4, "Zr 4d": 1, "the rest": 2}, "shares_within_0.3_eV_of_the_conduction_band_bottom_percent": {"Ti 3d": 70, "Zr 4d": 11, "O 2p": 10, "Pb 6p": 7, "the rest": 2}, "shares_of_the_highest_filled_state_percent": {"O 2p": 72, "Pb 6s": 22, "Pb 6p": 3, "the rest": 2}, "shares_of_the_lowest_empty_state_percent": {"Ti 3d": 66, "Zr 4d": 16, "O 2p": 8, "Pb 6p": 8, "the rest": 2}}, "structure": {"cell": {"a": 5.81, "b": 5.876, "c": 10.075, "alpha": 73.4, "beta": 90.15, "gamma": 60.12}, "sites": [["Pb", "1a", 0, 0, 0], ["Pb", "1a", 0.2376, 0.5019, 0.7444], ["Pb", "1a", 0.4798, 0.0087, 0.476], ["Pb", "1a", 0.7277, 0.5178, 0.2364], ["Zr", "1a", 0.1369, 0.6946, 0.3721], ["Zr", "1a", 0.6442, 0.6903, 0.8777], ["Zr", "1a", 0.892, 0.1885, 0.6255], ["Ti", "1a", 0.3901, 0.1994, 0.1219], ["O", "1a", 0.0122, 0.8871, 0.5159], ["O", "1a", 0.0321, 0.3847, 0.0228], ["O", "1a", 0.0361, 0.3901, 0.4848], ["O", "1a", 0.2971, 0.8864, 0.7402], ["O", "1a", 0.3059, 0.9024, 0.2602], ["O", "1a", 0.3111, 0.3876, 0.2541], ["O", "1a", 0.5038, 0.9061, 0.0148], ["O", "1a", 0.5144, 0.39, 0.5116], ["O", "1a", 0.5263, 0.3901, -0.0004], ["O", "1a", 0.7748, 0.9036, 0.2382], ["O", "1a", 0.8227, 0.8853, 0.7706], ["O", "1a", 0.82, 0.3858, 0.7708]], "relaxed_in": "r²SCAN", "starting_structure": "a calculated one from the Materials Project"}, "ground_state": {"method": "r²SCAN", "program": "our DFT code", "energy_above_hull_meV_per_atom": 35, "magnetic_order": "none"}, "run_times": {"this_property": ["Our DFT code, r²SCAN single point with density of states (20 atoms, 75 k-points, 792-point k-mesh for the density of states): 2.2 min on 16 vCPUs (AMD EPYC)."]}}